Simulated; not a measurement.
{"formula": "Cs3NaHg2F9", "space_group": "P-3m1", "property": "magnetic ordering temperature, exchange couplings and magnons", "method": {"name": "r²SCAN linear response, with a classical Monte Carlo", "program": "The DFT code and UppASD 6.0.2"}, "notes": ["These values belong to the calculated collinear order, which may well not be the real one, and another order would have others.", "The spins are turned slightly, with all the electrons free to relax, and the energy is mapped on E = −Σ J e·e over pairs of unit vectors, so a positive J favours parallel spins.", "The Curie–Weiss temperature is much rougher than an ordering temperature, and can have the wrong sign where couplings compete.", "A coupling's neighbours are the number of such pairs that an atom of its first site has, on average.", "An element's sites are numbered as they come in the structure.", "The values leave out spin–orbit coupling.", "The remaining notes are on the crystal's structure and ground state.", "Without a U, r²SCAN can turn an insulating oxide or halide with moments into a metal.", "r²SCAN can give a metal moments that are too large, or that the real one lacks, and can choose the wrong order."], "caution": "Some of these results are doubtful; see the notes after them.", "values": {"curie_temperature_K": 112, "mean_field_temperature_K": 282, "curie_weiss_temperature_K": 259, "model_keeps_the_order": true, "magnon_bandwidth_meV": 1150, "spin_wave_stiffness_meV_Å2": 382, "exchange_stiffness_pJ_per_m": 0.56, "mean_spins_with_what_they_induce_μB": {"Hg": 0.33, "F1": 0.11}, "chief_couplings": [{"pair": "Hg–F1", "distance_Å": 2.27, "neighbours": 3, "J_meV": 20.9}, {"pair": "Hg–F1", "distance_Å": 5.05, "neighbours": 6, "J_meV": 0.37}, {"pair": "F1–F1", "distance_Å": 3.19, "neighbours": 4, "J_meV": 0.15}, {"pair": "F1–F1", "distance_Å": 8.43, "neighbours": 8, "J_meV": -0.1}, {"pair": "F1–F1", "distance_Å": 8.43, "neighbours": 8, "J_meV": -0.01}, {"pair": "Hg–Hg", "distance_Å": 4.54, "neighbours": 3, "J_meV": 11.0}]}, "structure": {"cell": {"a": 6.373, "c": 7.812}, "sites": [["Cs", "1a", 0, 0, 0], ["Cs", "2d", "1/3", "2/3", 0.3445], ["Na", "1b", 0, 0, 0.5], ["Hg", "2d", "1/3", "2/3", 0.83], ["F", "3e", 0.5, 0, 0], ["F", "6i", 0.1675, 0.8325, 0.6739]], "relaxed_in": "r²SCAN", "starting_structure": "a calculated one from the Alexandria database"}, "ground_state": {"method": "r²SCAN", "program": "dft", "energy_above_hull_meV_per_atom": 0, "magnetic_order": "ferromagnetic", "kind_of_order_is_decided_in_this_method": false}, "notes_on_the_results": {"notes": ["No d or f shell in it has a moment of over 0.25 μB, so the model takes the atoms with the largest moments for its spins. Such moments needn't act as rigid spins, so its temperatures may be far off.", "An oxide or a halide without a gap is often a false metal, whose couplings can be far from the real crystal's.", "In this calculation it is a metal.", "All of one atom's couplings add up to: Hg +98.9, F1 +43.7 meV. The model fades them out between 12 and 24 Å, and each sum is of the faded ones, though the chief couplings are given whole.", "In the model this order is stable against every small turn, so no spiral, canting or other order lies lower.", "In one direction its order has next to no stiffness, since its layers or chains are hardly coupled or since couplings cancel, and a lone layer or chain of such spins never quite orders. So the Monte Carlo's figure is only an estimate: the temperature at which the order spreads across the finite sample that was simulated, or across one of its layers. Whether and where the real crystal orders would depend on its anisotropy and on quantum fluctuations, which are left out.", "The magnons are from linear spin-wave theory without anisotropy. Their stiffness is the geometric mean of three principal values that run from 62 to 950 meV Å². The higher magnons would be broadened by the electrons' spin flips. The model holds these small moments at a fixed size, so its magnons may be far off.", "The response is on a k-mesh of 448 points, with a smearing of 0.1 eV.", "Moments this small change their size as they turn, which the model leaves out, so the temperatures may be wrong by a factor of two or more.", "A metal's distant couplings converge slowly. In our test on 142 metals of up to 16 atoms, by the force theorem, a k-mesh 1.5 times as fine, with the couplings faded out by 36 Å, changed the mean-field temperature by a median 1%. It changed those stiffnesses and magnon speeds that we would give as values by a median 3%, and one in ten by over 14%, and it reversed the order's stability against small turns in 9 of the metals.", "The remaining notes are on the crystal's structure and ground state.", "The magnetic order is undecided, since the lowest states are too close to rank with confidence.", "The Hg ions lie on a symmetry axis and, by a rough count from the net moment, may have their d level partly filled, and no run started from a Jahn–Teller distortion that alternates from ion to ion. So r²SCAN could have missed a gap that needs such a distortion, or an order of the orbitals or charges.", "The ground state's Fermi level lies about 0.2 eV below a gap of about 2.8 eV, with 1 hole between them for every 15 atoms."]}, "run_times": {"this_property": ["r²SCAN single point (15 atoms, 72 k-points, spin-polarised, light settings): 21 s on 4 vCPUs (AMD EPYC).", "r²SCAN single point with exchange couplings (15 atoms, 448 k-points, spin-polarised): 8.9 min on 16 vCPUs (Intel Xeon).", "UppASD, classical Heisenberg Monte Carlo temperature scan with the model's ground state and spin waves (5 spins and 2,619 couplings per cell, supercells of some thousands of spins): 6.9 min on 2 vCPUs (AMD EPYC).", "Together these used 2.6 vCPU-hours."]}}